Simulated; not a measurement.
{"formula": "Cs2BaSn2Se4", "space_group": "C2/m", "property": "refractive index and optical absorption", "method": {"name": "r²SCAN+rVV10 by independent particles, moved to HSE06's gap, without excitons, local fields, phonons or spin–orbit coupling", "program": "dft", "known_error": "In our tests on 54 crystals with direct gaps over 1.2 eV, it missed the refractive index measured below the gap by 3% on average, while Abbe numbers were about a quarter too high, and absorption near the edge was often only half the measured."}, "notes": ["The onsets share the error of HSE06's gap. In our tests on 150 semiconductors to which it gave 1 to 4 eV, HSE06 missed the measured gap by 0.3 eV on average, and was up to about 1 eV too narrow in ionic ones."], "caution": "The crystal's structure or ground state is in some doubt; see the notes after the results.", "structure": {"cell": {"a": 18.639, "b": 4.282, "c": 9.143, "beta": 118.42}, "sites": [["Cs", "4i", 0.1165, 0, 0.54], ["Ba", "2a", 0, 0, 0], ["Sn", "4i", 0.3014, 0, 0.9501], ["Se", "4i", 0.1929, 0, 0.243], ["Se", "4i", 0.449, 0, 0.2055]], "relaxed_in": "r²SCAN+rVV10", "starting_structure": "a calculated one from the Alexandria database"}, "values": {"refractive_index_at_long_wavelengths": 2.65, "electronic_permittivity": 7.06, "refractive_index_at_589_nm": 3.52, "refractive_index_at_589_nm_by_polarisation": {"at 28° from c": 2.44, "at 56° from a": 2.65, "along b": 5.46}, "birefringence_at_long_wavelengths": 0.498, "birefringence_at_589_nm": 3.026, "abbe_number": null, "onset_of_direct_absorption_at_1_per_μm_eV": 1.41, "onset_above_band_gap_eV": 0.2, "onset_of_direct_absorption_at_10_per_μm_eV": 2.08, "direct_absorption_at_589_nm_per_μm": 12, "efficiency_of_an_ideal_solar_cell_0.5_μm_thick_by_direct_absorption_percent": 26.6}, "ground_state": {"method": "r²SCAN+rVV10", "program": "dft", "energy_above_hull_meV_per_atom": 30, "magnetic_order": "none"}, "notes_on_the_results": {"notes": ["Every transition is moved up by 0.25 eV, which makes the least direct gap 1.31 eV, as in HSE06. The band gap in HSE06 is 1.21 eV, and without phonons nothing is absorbed between the two.", "The transition across r²SCAN+rVV10's least direct gap, at Γ, is weak: its Kane energy 2|p|²/m is 0.49 eV, as a mean over polarisations. The first transition at that point whose mean Kane energy is 1 eV or more lies 1.31 eV higher.", "Some polarisation reaches 1 per μm at 1.32 eV, and at 2.59 eV all of them do, a spread of 1.26 eV. The first polarisation lies at 29° from c and the last at 59° from c, 88° apart.", "Up to 8 eV, the mean ε₂, smoothed by 0.1 eV, has peaks of 7.9 at 2.2 eV, 7.6 at 4.2 eV and 6.0 at 6.7 eV.", "Light of 589 nm lies above the direct gap, so the index there is the real part of a complex one, which we haven't tested and which can change fast with the wavelength. The mean index doesn't rise from 656 nm to 486, where it is 3.16 and 2.57, so it has no Abbe number.", "The mean indices, the absorption, its onsets and the efficiency are from n and k averaged over the three principal polarisations, whose permittivities are the eigenvalues of the complex tensor. The electronic permittivity is the mean of those eigenvalues in the static limit, and so needn't be the mean index squared. At 589 nm the three polarisations have indices of 2.44, 2.65 and 5.46, and coefficients 4πk/λ of 7.6, 0.24 and 28 per μm. The onsets that are given for single polarisations are for linear ones, which needn't be these. Where the polarisations differ much, a real film or powder can be far from their mean, depending on its grains' size and orientation.", "Sunlight (AM1.5G) offers 39.5 mA/cm² above the band gap of 1.21 eV, of which a film 500 nm thick on a mirror, with no reflection at its front, absorbs 31.8 by direct transitions. With only the radiative loss of a perfect absorber with that gap, a film's efficiency would be 26.6%.", "The remaining notes are on the crystal's structure and ground state.", "At its size, the gap in r²SCAN+rVV10 is typically 20 to 40% too narrow, by our tests, and can be under half the real one."]}, "run_times": {"this_property": ["HSE06 single point with band energies (9 atoms, 60 k-points, bands at 5 k-points): 40 s on 16 vCPUs (Intel Xeon).", "r²SCAN+rVV10 single point with independent-particle optics (9 atoms, 108 k-points, 120 bands, k·p interpolation between the k-points): 72 s on 4 vCPUs (Intel Xeon).", "r²SCAN+rVV10 single point with independent-particle optics (9 atoms, 108 k-points, 1 k-point for the optics, 21 empty bands): 44 s on 4 vCPUs (Intel Xeon).", "Together these used 18 vCPU-minutes."]}}